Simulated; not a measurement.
{"formula": "MgV6O15", "space_group": "Cm", "property": "surface energy and work function", "of": {"face": "(1 0 0)", "terminations": ["O, with O at 0.61 Å and O at 0.94 Å beneath it as cut", "O, with Mg at 0.33 Å beneath it as cut"]}, "method": {"name": "r²SCAN on a slab", "program": "dft", "known_error": "In our r²SCAN tests on four faces of Fe and Ni, work functions were 0.25 to 1.0 eV too low, and Fe's mean surface energy matched measurement; other magnets' are untested."}, "notes": ["The slab was started in the crystal's magnetic order, and no other was tried at the face.", "The surface stress is rough: in our test on one face of a metal, it went from 0.8 to 1.9 N/m with the mesh and the thickness.", "The moments are sizes, for each element's outermost atoms, however deep those lie. Each is within a sphere whose radius is about 0.4 of its atom's shortest bond, so a change in that bond at the face changes the value by that alone.", "The cut breaks 5.6 Mg–O (2.25 to 2.26 Å) and 2.8 V–O (1.88 Å) bonds per nm², for the two new faces together.", "The slab's two sides differ, so its energy and stress are their means, and any pair of numbers is in the order of the terminations.", "The slab's atoms weren't shaken in DFT, so any distortion that orders the orbitals at the face may have been missed. In our tests with a U on six faces whose ions have a choice of orbitals, shaking lowered two surface energies, by 12 and 23%.", "The slab is bare and stoichiometric. A learned potential (PET-OMat) chose its cut and starting positions, from which r²SCAN relaxed it, with its middle held. A reconstruction may have been missed, and no other thickness was tried.", "The remaining notes are on the crystal's structure and ground state.", "Without a U, r²SCAN can turn an insulating oxide or halide with moments into a metal.", "r²SCAN can give a metal moments that are too large, or that the real one lacks, and can choose the wrong order."], "caution": "Some of these results are doubtful; see the notes after them.", "structure": {"cell": {"a": 15.395, "b": 3.561, "c": 10.105, "beta": 111.85}, "sites": [["Mg", "2a", 0, 0, 0], ["V", "2a", 0.0908, 0, 0.7346], ["V", "2a", 0.27, 0, 0.0433], ["V", "2a", 0.3184, 0, 0.7409], ["V", "2a", 0.6357, 0, 0.516], ["V", "2a", 0.6848, 0, 0.2075], ["V", "2a", 0.8499, 0, 0.5049], ["O", "2a", 0.0868, 0, 0.8957], ["O", "2a", 0.162, 0, 0.5787], ["O", "2a", 0.2186, 0, 0.1994], ["O", "2a", 0.2465, 0, 0.857], ["O", "2a", 0.3422, 0, 0.5605], ["O", "2a", 0.3809, 0, 0.1083], ["O", "2a", 0.4235, 0, 0.8726], ["O", "2a", 0.534, 0, 0.4017], ["O", "2a", 0.5685, 0, 0.1188], ["O", "2a", 0.6129, 0, 0.7004], ["O", "2a", 0.7076, 0, 0.4059], ["O", "2a", 0.736, 0, 0.0558], ["O", "2a", 0.7981, 0, 0.6965], ["O", "2a", 0.8578, 0, 0.3533], ["O", "2a", 0.977, 0, 0.6265]], "relaxed_in": "r²SCAN", "starting_structure": "a calculated one from the Materials Project", "slab": {"atoms": 44, "thickness_A": 14.3, "surface_cell": {"a": 3.56, "b": 10.11, "gamma": 90.0}}}, "values": {"mean_surface_energy_J_per_m2": 0.56, "work_function_eV": [6.38, 5.66], "mean_tensile_surface_stress_averaged_over_directions_N_per_m": -1.0, "outer_atoms_move_out_from_slab_middle_A": [{"O": 0.06}, {"O": 0.23}], "moment_within_spheres_of_topmost_atoms_μB": [{"V": 0.25}, {"V": 0.0}], "their_moment_within_spheres_in_the_crystal_μB": [{"V": 0.29}, {"V": 0.1}]}, "ground_state": {"method": "r²SCAN", "program": "dft", "energy_above_hull_meV_per_atom": 50, "magnetic_order": "ferromagnetic", "kind_of_order_is_decided_in_this_method": false}, "notes_on_the_results": {"notes": ["In r²SCAN+U (U = 1 eV on V) the crystal is a metal. Here it's relaxed and cut without the U, which our slabs keep only for closed shells, or for magnets with a clear gap. The slab's d or f electrons may still have settled in other orbitals than the crystal's, which isn't checked directly.", "Another cut of this face gives 0.63 J/m², as the mean of its two sides.", "The remaining notes are on the crystal's structure and ground state.", "The crystal's relaxation moved far from the starting structure.", "The crystal's relaxation began in space group P1 with 22 atoms in the primitive cell, and ended within 0.03 Å of the higher symmetry of space group Cm.", "The magnetic order is undecided, since the lowest states are too close to rank with confidence.", "The ground state's Fermi level lies about 0.9 eV above a gap of about 1.3 eV, with 2 electrons between them for every 22 atoms."]}, "run_times": {"this_property": ["The learned potential PET-OMat, first guess at the structure, which DFT may not use (22 atoms): 11 s on 4 vCPUs (AMD EPYC).", "The learned potential PET-OMat, screening and relaxations of candidate slabs, 4 runs: from 3.9 min (at most 96 atoms, 1 face) to 8.9 min (at most 96 atoms, 13 faces) on 16 vCPUs (AMD EPYC), summing to 24 min.", "r²SCAN relaxation in a fixed cell, 4 runs (spin-polarised, cell with vacuum): from 2.2 min (44 atoms, 44 k-points, 8 steps) to 13 min (88 atoms, 30 k-points, 7 steps) on 16 vCPUs, summing to 25 min.", "r²SCAN single point, 7 runs (spin-polarised): from 3.1 min (66 atoms, 64 k-points, cell with vacuum) to 7.6 min (22 atoms, 960 k-points) on 16 vCPUs, summing to 41 min.", "Together these used 24 vCPU-hours.", "These runs were for 4 cuts of its faces together."]}}